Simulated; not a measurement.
{"formula": "Cu3FeS4", "space_group": "P-43m", "property": "optical response and colour of a metal", "method": {"name": "r²SCAN", "program": "dft", "known_error": "In our tests on 21 metals, its reflectance near 633 nm missed the measured one by 4 percentage points in the median, but by 19 to 28 in copper, TiN and AuAl₂, and in an earlier test by 38 in VN."}, "notes": ["The spectrum is that of independent particles, without local fields or spin–orbit coupling. The free electrons' damping isn't calculated, but taken as 0.1 eV. The transitions between bands are smeared by 0.1 eV, and their lifetimes, which would smooth peaks and dips, are left out.", "A reflectance is a flat surface's at normal incidence, and the colour is that of its mirror reflection in daylight. They and ε are means over polarisations. The film is free-standing and has that mean ε, and the sunlight is AM1.5G. The sphere is far smaller than the wavelength, and a value for a range is a mean over photon energy. The dip is the lowest clear local minimum from 390 to 750 nm, and its place is only rough.", "r²SCAN puts the filled d bands of Cu too high, so any transitions from them begin too low, in a true metal by some tenths of an eV. These are the figures of the magnetic order that is given, and can change much with that order. The plasma energy and colour can be far off if the moments are false.", "The lowest plasmon is taken as the first energy at which ε₁ rises through zero with an ε₂ under 2, or under 5 if that zero is sharp. The strongest peak of energy loss can lie far higher. Over 8 eV ε₁ often grazes zero, so the plasmon can be many eV wide, and another zero could have counted. Its energy hasn't been tested against measurement.", "The remaining notes are on the crystal's structure and ground state.", "Without a U, r²SCAN can turn an insulating sulfide or selenide with moments into a metal, as r²SCAN did GaV₄S₈ in our tests, though most such metals had no gap in HSE06 either.", "r²SCAN can give a metal moments that are too large, or that the real one lacks, and can choose the wrong order."], "caution": "The crystal's structure or ground state is in some doubt; see the notes after the results.", "values": {"unscreened_plasma_energy_of_free_electrons_eV": 1.57, "lowest_plasmon_eV": 19.28, "interband_onset_eV": null, "reflectance_percent": {"450 nm": 26, "550 nm": 33, "633 nm": 36, "650 nm": 37}, "permittivity_at_633_nm": {"ε1": 3.7, "ε2": 9.7}, "dip_in_reflectance": {"wavelength_nm": 500, "reflectance_percent": 15}, "interband_ε2": {"0.5 eV": 30, "0.75 eV": 8.0, "1 eV": 5.9, "1.25 eV": 3.4, "1.5 eV": 1.6, "2 eV": 8.8, "3 eV": 6.2, "5 eV": 2.6}, "colour_CIELAB": {"L*": 61, "a*": 12, "b*": 8, "C*": 15}, "sunlight_absorbed_by_an_opaque_piece_percent": 68, "daylight_through_a_10_nm_film_percent": 57, "absorption_of_a_small_sphere_in_water_um2_per_um3": {"400 to 700 nm": 19, "700 to 1350 nm": 11}, "mean_interband_ε2_from_800_to_2500_nm": 7.0}, "structure": {"cell": {"a": 5.327}, "sites": [["Cu", "3c", 0, 0.5, 0.5], ["Fe", "1b", 0.5, 0.5, 0.5], ["S", "4e", 0.2588, 0.2588, 0.2588]], "relaxed_in": "r²SCAN", "starting_structure": "a calculated one from the Alexandria database"}, "ground_state": {"method": "r²SCAN", "program": "dft", "energy_above_hull_meV_per_atom": 49, "magnetic_order": "ferromagnetic"}, "notes_on_the_results": {"notes": ["The mean ε₁ first rises through zero at 1.27 eV, but with an ε₂ of 3.3 that is too damped to count as a plasmon. With such a loss a zero counts only if its width is under a fifth of its energy, and this one's width is 0.40 eV. The lowest zero that is sharp, or has little loss, is the plasmon at 19.28 eV.", "Up to 8 eV, the mean ε₂ of the transitions between bands has local peaks of 9.6 at 2.0 eV, 6.0 at 3.0 eV and 6.0 at 5.8 eV. It is already over 1 at 0.3 eV, the lowest energy that is looked at, so no onset is given. A clear window, in which it stays under 1 just above the plasmon, is looked for only where the plasmon lies under 5 eV.", "Between 0.5 and 5 eV, a small sphere of it in water absorbs with its most prominent peak at 3.20 eV, where its cross-section for each volume is 37 μm² per μm³ and ε is 1.1 + 4.6i. The sphere's plasmon needs ε₁ near −3.5 and a small ε₂.", "The remaining notes are on the crystal's structure and ground state.", "Another structure of this formula, one from the Materials Project in space group I-42m, lies 44 meV per atom below the crystal.", "The Fe ions lie on a symmetry axis and, by a rough count from the net moment, may have their d level partly filled. Uniform strains that split it led to no clearly lower state, but no run started from a Jahn–Teller distortion that alternates from ion to ion. So r²SCAN could have missed a gap that needs such a distortion, or an order of the orbitals or charges."]}, "run_times": {"this_property": ["r²SCAN single point with independent-particle optics (8 atoms, 686 k-points, 101 bands, k·p interpolation between the k-points, spin-polarised): 1.7 min on 4 vCPUs (AMD EPYC)."]}}